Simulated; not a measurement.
{"formula": "Tl4WO5", "space_group": "I4/m", "property": "orbital make-up of the electronic states", "method": {"name": "r²SCAN, with Löwdin's projections of the states", "program": "our DFT code", "known_error": "In our tests on 61 crystals, our DFT code and VASP agreed within 0.05 eV on a centre and 1 point on a share nine times in ten, but another choice of orbitals often changes a share by 10 to 60% of itself, and typically moves a centre by 0.1 eV, or by 0.3 for an early metal's d and 0.7 for a metal's p."}, "notes": ["Our DFT code projects the states on free atoms' orbitals, made orthogonal by Löwdin's method, and our own script averages over energy, so counts and shares are approximate.", "A shell's centre is the mean energy of the middle 80% of its filled states, over all its element's atoms, and its marks are the means around their 10% and 90% points. Its count includes its share of the bonds, so a formally empty shell has one too.", "What a shell has below the lowest energy that is counted, as in the 2s bands of N, O and F, is left out, so its count can be short.", "Energies are from the valence-band top, and states are counted down to −12 eV, or −17 for Tl 6s. A shell may have gaps between its marks, so its centre is a mean and needn't be a level. Weight in a distant band can pull a mark far out, and the centre too.", "The shares of the highest filled and the lowest empty state are means over any states that are degenerate with them. Those within 0.3 eV can differ, since a flatter band nearby can outweigh that state.", "The rest of the states lies in shells that aren't named, such as most elements' outer s, or in no orbital, as between the atoms. Most metals' empty p shells aren't projected on, so their neighbours' counts and shares take in part of that weight.", "These states are calculated without spin–orbit coupling, which would split Tl 6p and W 5d.", "The remaining notes are on the crystal's structure and ground state.", "The gap in r²SCAN is typically 20 to 30% too narrow, by our tests.", "With spin–orbit coupling a gap in r²SCAN is usually too narrow, so it needn't be nearer the real one than the gap without."], "values": {"filled_shells": {"Tl 6s": {"electrons_per_atom": 1.7, "centre_eV": -3.75, "lower_mark_eV": -6.4, "upper_mark_eV": -0.7}, "Tl 6p": {"electrons_per_atom": 0.8, "centre_eV": -3.46, "lower_mark_eV": -6.4, "upper_mark_eV": -1.0}, "W 5d": {"electrons_per_atom": 3.1, "centre_eV": -4.91, "lower_mark_eV": -6.8, "upper_mark_eV": -2.7}, "O 2p": {"electrons_per_atom": 4.9, "centre_eV": -2.99, "lower_mark_eV": -5.9, "upper_mark_eV": -1.0}}, "shares_within_0.3_eV_of_the_valence_band_top_percent": {"O 2p": 56, "Tl 6s": 36, "Tl 6p": 5, "W 5d": 1, "the rest": 2}, "shares_within_0.3_eV_of_the_conduction_band_bottom_percent": {"W 5d": 53, "Tl 6p": 24, "O 2p": 18, "Tl 6s": 3, "the rest": 3}, "shares_of_the_highest_filled_state_percent": {"O 2p": 56, "Tl 6s": 37, "Tl 6p": 6, "the rest": 1}, "shares_of_the_lowest_empty_state_percent": {"W 5d": 49, "Tl 6p": 29, "O 2p": 13, "Tl 6s": 4, "the rest": 4}}, "structure": {"cell": {"a": 9.654, "c": 3.894}, "sites": [["Tl", "8h", 0.2007, 0.4091, 0], ["W", "2a", 0, 0, 0], ["O", "2b", 0, 0, 0.5], ["O", "8h", 0.1427, 0.8616, 0]], "relaxed_in": "r²SCAN", "starting_structure": "a calculated one from the Alexandria database"}, "ground_state": {"method": "r²SCAN", "program": "our DFT code", "energy_above_hull_meV_per_atom": 11, "magnetic_order": "none"}, "run_times": {"this_property": ["Our DFT code, r²SCAN single point with density of states (10 atoms, 7×7×7 k-mesh, 15×15×15 k-mesh for the density of states): 31 s on 16 vCPUs (Intel Xeon)."]}}